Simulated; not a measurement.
{"formula": "NiSi2", "space_group": "Fm-3m", "property": "core-level shift in X-ray photoemission", "of": {"line": "Ni 2p", "reference": "NiAl, in space group 221"}, "method": {"name": "r²SCAN without spin–orbit coupling, with a core electron lifted to the Fermi level on one atom in a supercell of 24 atoms, and the valence electrons relaxed (ΔSCF). Our own script subtracts the reference crystal's result", "program": "VASP 6.6.1", "known_error": "In our tests on 43 lines of metals it missed the measured shifts by 0.3 eV on average, and Pd's and Pt's in intermetallics were about 0.6 too high."}, "notes": ["A positive shift is a higher binding energy than the reference's. The initial-state part is from the level's depth in the ground state, and the screening part is positive where the hole is screened less well than in the reference. Satellites, vibrations and surfaces are left out.", "The level's depth is from the crystal's own cell, and the screening part from two runs of the supercell with the same settings, with the hole and without. There the hole's atom is a species of its own, and the others may have softer PAW files.", "The reference was calculated at its measured structure."], "structure": {"cell": {"a": 5.384}, "sites": [["Ni", "4a", 0, 0, 0], ["Si", "8c", 0.25, 0.25, 0.25]], "relaxed_in": "r²SCAN", "starting_structure": "a measured one from the Crystallography Open Database"}, "values": {"binding_energy_from_the_fermi_level_eV": 854.41, "binding_energy_shift_eV": 1.61, "initial_state_part_eV": 1.6, "screening_part_eV": 0.01, "counted_from": "the Fermi level", "reference_counted_from": "the Fermi level"}, "ground_state": {"method": "r²SCAN", "program": "our DFT code", "energy_above_hull_meV_per_atom": 0, "magnetic_order": "none"}, "run_times": {"this_property": ["VASP, r²SCAN ground state with its core levels, 2 runs: 29 s (3 atoms, 5,488 k-points) and 33 s (2 atoms, 8,788 k-points) on 16 vCPUs.", "VASP, r²SCAN ΔSCF core-level binding energy from a ground state and a core-hole run, 2 runs (4×4×4 k-mesh): 2.3 min (24 atoms) and 3.7 min (32 atoms) on 16 vCPUs (AMD EPYC).", "Together these used 1.9 vCPU-hours.", "Its runs, timed or not, include those on its reference."]}}